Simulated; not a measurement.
{"fragment": "O", "formula": "O", "face": "Mo₃Si(110)", "about": "Part of a network of reactions for the thermal atomic layer deposition of Mo3Si on itself. The slab was cut from the crystal at rev-vdW-DF2's lattice (a = 4.891 Å), and is 6.7 Å thick, with its lowest 44% of atoms held and Si outermost. In rev-vdW-DF2 it had the lowest surface energy of 15 endings of 5 low-index faces that aren't polar, each in its smallest cell, at chemical potentials midway between those of the film's equilibria with its two neighbouring solids. In rev-vdW-DF2's tests of this slab with Cl, CO and an adatom, a finer k-mesh than the energies' moved an energy of adsorption by up to 0.008 eV (0.5%), a wider cell (where the site was the same) by 0.005 eV (0.3%), and more held layers by 0.05 eV (3.1%), where the percentages are of those energies' mean size.", "method": "Plane-wave PAW DFT. rev-vdW-DF2 made the structures and vibrations, from starts that learned potentials proposed, and r²SCAN+rVV10, optB88-vdW and RPBE are single points on those structures. optB88-vdW is close kin to rev-vdW-DF2, so their agreement shows little, and RPBE has no dispersion, so it binds large fragments too weakly. A star marks what is adsorbed. Each fragment is alone in its cell on a clean face, where a film that grows is crowded and rough. Energies are electronic, with no zero-point energy unless they say so. The slab is Mo48Si24, with its lowest 32 atoms held, in a cell of 1.35 nm² by 20 Å, with a dipole correction. Its k-mesh is 2×2 shifted for structures and 3×3 shifted for energies, which are extrapolated from a Gaussian smearing of 0.2 eV. Each energy had a search for lower electronic states. rev-vdW-DF2's also tested for a magnet, and the other methods have spin only where it found one. Free molecules and solids were relaxed in rev-vdW-DF2 too, in cells and meshes of their own, and each method has one cutoff for them and the slab. Atoms count as bonded within 1.22 times the sum of their covalent radii plus 0.1 Å, and hollows of different stacking aren't told apart. Wavenumbers are with the slab held still, so by the reduced mass the stretch of a bond to one of its atoms is too low, by up to about half where that atom is much the lighter.", "search": "The learned potential PET-MAD relaxed 32 starts, which were made by docking it at random sites. Another learned potential relaxed 48 more starts. DFT relaxed 2 of the proposed structures.", "known_errors": ["Against 9 binding energies of H, O and small molecules on Ru, Rh and Ir, derived from measurements, the mean absolute error was 0.33 eV (29% of the mean size) in rev-vdW-DF2, 0.49 (43%) in r²SCAN+rVV10, 0.33 (29%) in optB88-vdW and 0.29 (25%) in RPBE. In rev-vdW-DF2, all of them were too strong. RPBE's error is mostly that of NH₃ and two alkanes, which it binds too weakly or not at all. In rev-vdW-DF2, 7 differences between them of over 0.2 eV (0.61 on average) were 25% off, and 100% had the right sign. So rev-vdW-DF2 missed our pass mark (0.2 eV and 25%, with differences under 50% off and 85% right in sign). Trends between faces are barely tested. No measured case had a halogen, a precursor or a large ligand, or was on Mo or a compound.", "A random 75 early fragments were searched again, about three times as hard and from another seed. In rev-vdW-DF2 that found a state over 0.1 eV lower (3% of a mean formation energy) in 6 of them, by at most 0.8 eV. The larger ones among them had had about 50 to 65 starts on PET-MAD, where later ones have 112."], "formation_energy_eV": {"reaction": "H2O(g) → O* + H2(g)", "rev-vdW-DF2": -0.66, "r²SCAN+rVV10": -0.6, "optB88-vdW": -0.76, "RPBE": -0.25, "range": "0.51 eV, 90% of their mean size (0.16 eV without RPBE)", "signs": "agree"}, "in_rev-vdW-DF2": {"bonded": "O to 2 Mo and 1 Si", "bonds_to_the_slab_Å": {"O1–Si(s)": [1.7], "O1–Mo(s)": [2.14, 2.28]}, "bader_charge_e": -1.35, "work_function_eV": {"clean": 4.7, "with_it": 4.8}, "d_band_centre_of_the_bonded_atoms_when_clean_eV": -0.28, "largest_move_of_a_slab_atom_Å": 0.17, "wavenumbers_cm-1": "243 354 597", "poses_and_their_eV_above_it_on_the_structures_mesh": [["O to 2 Mo and 1 Si", 0.0], ["O to 2 Mo and 1 Si", 0.02]], "structure_Å": "O1 0.00 0.00 0.91; Mo(s) -1.55 -0.85 -0.53; Mo(s) 1.41 -0.68 -0.55; Si(s) -0.17 1.44 0.03"}, "run_times": ["a search for a fragment's poses with the learned potential PET-MAD (73 atoms): 76 s on 16 vCPUs (AMD EPYC).", "relaxations with a learned potential, and not DFT (73 atoms): 6 s on one shared H100.", "rev-vdW-DF2 relaxation of a slab, 3 runs (72 to 73 atoms): 31 to 58 s each on 16 vCPUs (AMD EPYC).", "rev-vdW-DF2 single point on a slab, with a search for lower electronic states, 3 runs (72 to 73 atoms): 20 to 358 s each on 16 vCPUs (AMD EPYC).", "r²SCAN+rVV10 single point on a slab, with a search for lower electronic states, 2 runs (72 to 73 atoms): 105 to 112 s each on 16 vCPUs (AMD EPYC).", "optB88-vdW single point on a slab, with a search for lower electronic states, 2 runs (72 to 73 atoms): 49 to 50 s each on 16 vCPUs (AMD EPYC).", "RPBE single point on a slab, with a search for lower electronic states, 2 runs (72 to 73 atoms): 42 s each on 16 vCPUs (AMD EPYC).", "rev-vdW-DF2 force constants of an adsorbate by finite differences in the DFT code (73 atoms): 119 s on 16 vCPUs (AMD EPYC)."]}